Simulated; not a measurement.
{"formula": "MgZnO2", "space_group": "P3m1", "property": "point defect", "of": {"defect": "Cl on O's site", "site": ["O", "1a", 0, 0, 0.6131]}, "method": {"name": "r²SCAN supercell at one k-point, searched from several starting structures in PBEsol, corrected for its size, and set against HSE06's band edges", "program": "VASP 6.6.1, with our DFT code for the band edges and the permittivity, and pydefect 0.10.1 for the correction", "known_error": "Twenty donors' levels were 0.15 eV from measured ones on average, but the seven deeper than 0.1 eV were 0.4 off and the worst 1.4; formation energies were 0.5 eV off for Schottky and Frenkel pairs, nearly all in halides, and a like calculation of neutral oxygen vacancies was 0.8 eV off."}, "notes": ["Charges from +1 to −1 were calculated, in a supercell of 72 atoms whose images lie 9.8 Å apart. There, at one mean-value k-point, away from Γ, VASP relaxed nine defect structures with PBEsol, and then, with r²SCAN, the best at each charge that the defect held. A relaxation stops, often at its first step in the second functional, once it is predicted to gain under 4 meV more in the first or 8 meV in the second, and that gain is counted. One that runs out of steps may have up to 50 meV left. The size correction (after Kumagai and Oba) uses a static permittivity of 7.0 to 7.5 by axis. Of two sites it is on the one that is lowest at a charge of +1, by 0.85 eV in PBEsol. Its other charges were started only there, and on another site its levels may differ.", "The remaining notes are on the crystal's structure and ground state.", "The gap of an oxide of Zn, Cd, In or tetravalent Sn in r²SCAN is often half the real one."], "caution": "Some of these results are doubtful; see the notes after them.", "values": {"host_band_gap_eV": 3.54, "stable_charges": [1, 0], "transition_levels": [{"charges": "+1/0", "above_valence_band_eV": 3.46, "below_conduction_band_eV": 0.08, "kind": "shallow donor"}], "formation_energy_with_fermi_level_at_valence_band_top_eV": {"+1": -1.86, "0": 1.6}, "formation_energy_with_fermi_level_in_mid_gap_eV": -0.09, "growth_for_these_energies": {"favours_the_defect": "most", "chemical_potentials_from_elements_at_0_K_eV": {"Cl": -2.07, "O": -3.27}, "in_equilibrium_with": ["the phases into which the crystal would decompose, in its place", "elemental Zn", "solid MgO from the Materials Project", "solid ZnCl₂ from the Materials Project"]}}, "structure": {"cell": {"a": 3.261, "c": 5.128}, "sites": [["Mg", "1a", 0, 0, 0], ["Zn", "1b", "1/3", "2/3", 0.4939], ["O", "1a", 0, 0, 0.6131], ["O", "1b", "1/3", "2/3", 0.1078]], "relaxed_in": "r²SCAN", "starting_structure": "a calculated one from the Materials Project"}, "ground_state": {"method": "r²SCAN", "program": "our DFT code", "energy_above_hull_meV_per_atom": 53, "magnetic_order": "none"}, "notes_on_the_results": {"notes": ["Aligned by the mean electrostatic potential, HSE06's valence-band top lies 0.92 eV below r²SCAN's, and its conduction-band bottom 0.30 eV above r²SCAN's, whose gap is 2.31 eV with the supercell's settings. Unless it is said below, a deep level stays put while those edges move, so its depth changes by that edge's shift.", "The level (+1/0) is shallow: no deeper state of its electron was found by a search that began in PBEsol, and a hydrogen-like model with a calculated band mass of 0.29 free-electron masses binds it by roughly 0.076 eV.", "At a charge of +1, it has 3 Zn at 2.35 Å and 1 Mg at 2.54 Å, where O had 1 Mg at 1.98 Å and 3 Zn at 1.98 Å.", "These energies put the crystal 53 meV per atom above its competing phases of other formulas, so it is taken as level with them, which narrows the chemical potentials' range or fixes them.", "At a charge of −1 the extra electrons spread widely from each of the search's usual starting structures that settled in PBEsol, whose conduction band lies too low. So four distorted starting structures were relaxed again at a k-point where that band lies 1.31 eV higher. None gave a settled structure with those electrons localised in the gap. A DX centre isn't ruled out.", "Cl₂ and O₂ are taken as no richer than at 1000 K and 1 bar, and all else is at 0 K. With the Fermi level less than 1.86 eV above the valence-band top its energy is below zero, so it would form until it had pushed the Fermi level back. No growth is in equilibrium with so unstable a crystal. Its own atoms' chemical potentials are on average 0.05 eV higher than those that are used, and one element's may be several times that, which would shift the formation energies, but not the levels.", "Only the nearest neighbours are listed, so longer bonds may be left out. HSE06 often makes so wide a gap too narrow, by a few tenths of an eV or, in the widest, by over 2 eV, so levels may lie further from one edge or both than is given, and one just inside the true gap may be missed. The edges' error also passes into the formation energies of charged states, and of those with a shallow or localised carrier.", "Another form of this crystal is 3 meV per atom lower, so this one may be unstable to a distortion that this supercell can't hold."]}, "run_times": {"this_property": ["Our DFT code, r²SCAN single point (4 atoms, 240 k-points): 5 s on 4 vCPUs (AMD EPYC).", "Our DFT code, HSE06 single point (4 atoms, 240 k-points): 8 s on 16 vCPUs (AMD EPYC).", "Our DFT code, r²SCAN single point with band energies (4 atoms, 450 k-points, bands at 4 k-points): 6 s on 4 vCPUs (AMD EPYC).", "Our DFT code, r²SCAN DFPT Γ-point phonons, permittivity and Born charges with their ground state (4 atoms, 384 k-points, further k-points of its own for the field's response): 30 s on 4 vCPUs (Intel Xeon Platinum 8488C).", "pydefect, finite-size charge corrections, 8 runs: 2 to 4 s each on 4 vCPUs, summing to 18 s.", "Its runs, timed or not, include those on the perfect crystal, and any on an element, but not those behind its hull of competing phases."]}}